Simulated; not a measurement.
{"material": "amorphous Si₅₈Zn₂₇La₁₅ oxide", "family": "silicate glasses and oxynitrides", "design": {"base": "Si", "second": "La", "second_percent": 15, "third": "Zn", "third_percent": 27, "fourth": null, "fourth_percent": 0, "nitrogen": 0}, "nominal_atomic_percent": {"La": 5.65, "O": 62.34, "Si": 21.85, "Zn": 10.17}, "method": "One cell of this glass, which learned potentials quenched from the melt and DFT then relaxed. One cell's values scatter about the glass's. Springs kept the hot anions from pairing. So fast a quench leaves more disorder than a real glass has, and the composition may really crystallise or unmix. VASP then calculated the cells in r²SCAN+rVV10 at one k-point, without spin. A cell counts as relaxed if no force is over 0.15 eV/Å. A learned potential proposes how the ions follow a strain or a field, and directions in which it slides are pinned. That can leave one cell's modulus a fifth too high. The moduli are Voigt's averages, an upper bound. Neighbours are counted within 1.32 times the cation's usual distance to its three nearest anions, and their means are over the cations. The mean bond length averages each kind of bond's median. The formation energy is from the elements' crystals and molecules, whose runs had their own cutoff and k-meshes, with no correction. ε∞ and the Born charges are plain r²SCAN's. The spectrum is VASP's r²SCAN+U, with a U of 3 eV on La's 4f shell, in Dudarev's form. It is of independent electrons on a 2×2×2 mesh, with the empty bands raised by HSE06's shift from r²SCAN+U's levels. Tauc's line is fitted where α is 30,000 to 200,000 per cm, and no gap is given where it ends well below the cells' lowest transitions. The index is at 633 nm, from ε∞ in a finite field, with that spectrum's dispersion.", "check_against_measurements": {"summary": "Against measurements on dense films and bulk glasses of oxides and oxynitrides, this method's mean error, and its root-mean-square error in a change, were: density 1% low and 5% (45 cases); Young's modulus 18% low and 21% (29 cases); index 1% high and 3% (34 cases); dielectric constant κ 3% low and 37% (76 cases); Tauc gap 13% low and 23% (31 cases, and 1 with no value). Over amorphous materials of all sorts, they were 1% high and 2% for 50 bond lengths, and 1% high and 13% for 53 coordination numbers. No formation energy or thermal conductivity was compared. Those cases had no U on La, so the Tauc gap and the index with it haven't been compared with measurements.", "properties": {"density": {"bar": "met", "least_change_taken_as_resolved": "12%"}, "Young's modulus": {"bar": "missed, with an error in a change of 21% (23% among films), against a bar of 11% and 64% for predicting no change", "least_change_taken_as_resolved": "26%"}, "refractive index": {"bar": "missed, with an error in a change of 4.1% among films, against a bar of 3.5% and 19% for predicting no change", "least_change_taken_as_resolved": "7%"}, "dielectric constant κ": {"bar": "missed, with an error in a change of 37% (45% among films), against a bar of 15% and 90% for predicting no change", "least_change_taken_as_resolved": "45%"}, "Tauc gap": {"bar": "missed, with an error in a change of 23%, against a bar of 9% and 39% for predicting no change", "least_change_taken_as_resolved": "26%"}, "mean bond length": {"bar": "missed, with an error in a change of 2.7% among films, against a bar of 2% and 22% for predicting no change", "least_change_taken_as_resolved": "4%"}, "mean coordination number": {"bar": "missed, with an error in a change of 13% (15% among films), against a bar of 10% and 69% for predicting no change", "least_change_taken_as_resolved": "17%"}}}, "atoms_in_the_cell": {"La": 6, "O": 64, "Si": 22, "Zn": 11}, "density_g_per_cm3": 3.735, "youngs_modulus_gpa": 68.795, "mean_coordination": 4.487, "mean_bond_length_angstrom": 1.926, "formation_energy_ev_per_atom": -2.811, "static_dielectric_constant": 8.347, "refractive_index": 1.674, "tauc_gap_ev": 5.402, "bulk_modulus_gpa": 47.546, "shear_modulus_gpa": 27.325, "electronic_dielectric_constant": 2.756, "hse06_gap_between_levels_at_gamma_ev": 5.21, "failures": [], "structure_from_the_learned_potential": {"cubic_cell_side_angstrom": 11.273, "positions_angstrom": {"La": [[11.182, 8.897, 10.041], [7.221, 1.825, 0.62], [0.836, 4.341, 5.342], [10.503, 3.768, 1.943], [4.676, 7.409, 6.429], [2.241, 10.629, 6.47]], "O": [[2.863, 5.961, 7.199], [8.526, 8.543, 2.882], [5.23, 6.254, 8.794], [6.827, 0.797, 7.88], [8.028, 3.382, 6.051], [11.244, 2.256, 6.88], [7.926, 2.719, 3.414], [6.917, 6.401, 1.849], [4.05, 10.81, 1.158], [0.163, 11.083, 5.792], [6.352, 9.588, 1.98], [4.718, 1.963, 0.019], [2.286, 9.322, 10.621], [1.319, 6.82, 0.527], [1.147, 10.512, 8.69], [2.962, 3.511, 5.553], [11.219, 8.811, 1.374], [2.655, 1.151, 4.354], [7.149, 7.535, 7.923], [11.153, 2.071, 9.563], [9.446, 0.36, 7.438], [1.145, 7.36, 8.636], [6.307, 4.166, 0.305], [6.579, 11.062, 10.969], [3.977, 6.214, 4.178], [4.607, 10.352, 3.713], [7.036, 4.296, 8.34], [7.286, 6.345, 10.446], [2.883, 5.316, 1.944], [5.941, 0.927, 2.353], [9.688, 7.375, 8.646], [6.053, 8.605, 9.998], [8.203, 9.006, 0.238], [5.081, 2.528, 4.634], [9.545, 1.521, 5.043], [10.746, 6.344, 2.457], [8.986, 8.408, 6.209], [3.803, 1.185, 6.625], [7.017, 10.814, 4.767], [5.465, 5.141, 6.456], [1.057, 3.003, 3.383], [0.859, 4.219, 0.485], [0.42, 6.428, 6.339], [2.45, 8.307, 6.379], [8.77, 5.057, 0.926], [9.98, 4.087, 4.399], [2.514, 0.655, 10.616], [3.084, 5.072, 10.605], [8.157, 10.027, 9.085], [0.768, 4.294, 8.279], [4.11, 7.728, 1.997], [9.688, 2.092, 0.568], [4.909, 9.865, 6.295], [6.112, 8.342, 4.599], [1.756, 7.439, 3.039], [8.677, 1.226, 9.739], [4.431, 3.779, 8.676], [8.722, 5.798, 6.836], [2.782, 1.781, 1.783], [10.666, 11.071, 10.934], [9.559, 3.784, 8.235], [3.719, 10.527, 8.645], [0.681, 0.441, 2.671], [8.719, 11.035, 1.927]], "Si": [[1.723, 1.569, 3.025], [5.672, 9.915, 4.89], [10.131, 1.26, 10.544], [11.008, 3.037, 8.309], [8.865, 2.968, 4.696], [7.253, 5.444, 0.546], [8.03, 9.621, 1.757], [3.178, 6.647, 2.832], [5.511, 4.756, 8.021], [8.197, 0.292, 8.459], [6.465, 7.169, 9.362], [3.509, 1.062, 0.545], [8.693, 7.374, 7.355], [8.304, 4.312, 7.332], [7.201, 9.734, 10.389], [2.468, 10.621, 9.632], [2.012, 5.289, 0.528], [1.68, 7.099, 7.124], [3.662, 2.062, 5.299], [0.549, 7.416, 1.898], [10.408, 0.897, 6.256], [5.248, 10.784, 2.277]], "Zn": [[2.676, 4.763, 8.719], [4.579, 4.462, 4.872], [8.276, 9.194, 4.721], [4.587, 3.789, 10.715], [5.924, 7.699, 2.768], [6.634, 1.443, 4.114], [3.338, 8.858, 0.738], [10.956, 5.993, 8.239], [8.903, 6.712, 2.219], [10.695, 10.788, 1.677], [5.098, 0.199, 7.75]]}}, "structure_relaxed_by_dft": {"cubic_cell_side_angstrom": 11.24, "positions_angstrom": {"La": [[11.135, 8.825, 10.083], [7.201, 1.853, 0.597], [0.884, 4.47, 5.306], [10.528, 3.642, 1.939], [4.667, 7.397, 6.441], [2.157, 10.594, 6.445]], "O": [[2.834, 5.932, 7.155], [8.525, 8.509, 2.914], [5.214, 6.204, 8.817], [6.788, 0.758, 7.799], [7.969, 3.394, 5.988], [11.206, 2.15, 6.8], [7.886, 2.74, 3.369], [6.946, 6.36, 1.89], [4.072, 10.755, 1.102], [0.092, 10.967, 5.646], [6.37, 9.555, 1.982], [4.706, 1.954, 11.196], [2.273, 9.267, 10.596], [1.279, 6.852, 0.552], [1.11, 10.432, 8.662], [2.948, 3.512, 5.648], [11.239, 8.873, 1.495], [2.545, 1.217, 4.328], [7.121, 7.496, 7.942], [11.134, 2.014, 9.483], [9.4, 0.267, 7.37], [1.16, 7.279, 8.707], [6.253, 4.165, 0.338], [6.574, 11.022, 10.964], [4.004, 6.185, 4.15], [4.585, 10.319, 3.67], [7.025, 4.265, 8.329], [7.31, 6.304, 10.452], [2.904, 5.33, 1.87], [5.925, 0.936, 2.326], [9.661, 7.33, 8.661], [6.026, 8.542, 10.05], [8.228, 8.983, 0.252], [5.018, 2.506, 4.614], [9.417, 1.463, 5.014], [10.743, 6.345, 2.515], [8.941, 8.409, 6.234], [3.741, 1.132, 6.591], [6.977, 10.794, 4.749], [5.462, 5.135, 6.455], [1.31, 3.31, 3.309], [0.826, 4.245, 0.431], [0.379, 6.482, 6.375], [2.442, 8.306, 6.452], [8.765, 4.953, 0.964], [10.015, 3.993, 4.39], [2.474, 0.635, 10.577], [3.049, 5.102, 10.526], [8.092, 9.952, 9.045], [0.769, 4.226, 8.18], [4.156, 7.695, 1.961], [9.627, 2.095, 0.492], [4.855, 9.839, 6.264], [6.089, 8.314, 4.608], [1.807, 7.421, 3.069], [8.648, 1.178, 9.655], [4.412, 3.729, 8.648], [8.695, 5.781, 6.819], [2.826, 1.737, 1.766], [10.636, 11.02, 10.91], [9.535, 3.717, 8.151], [3.699, 10.475, 8.628], [0.406, 1.008, 2.551], [8.728, 11.011, 1.968]], "Si": [[1.738, 1.779, 2.979], [5.635, 9.888, 4.868], [10.094, 1.226, 10.466], [10.983, 2.962, 8.212], [8.826, 2.944, 4.66], [7.263, 5.398, 0.584], [8.053, 9.591, 1.779], [3.218, 6.624, 2.798], [5.494, 4.722, 8.016], [8.15, 0.236, 8.392], [6.451, 7.118, 9.385], [3.519, 1.034, 0.499], [8.667, 7.351, 7.364], [8.269, 4.288, 7.29], [7.184, 9.687, 10.387], [2.437, 10.559, 9.599], [1.98, 5.32, 0.49], [1.664, 7.088, 7.175], [3.6, 2.063, 5.304], [0.564, 7.437, 1.964], [10.335, 0.824, 6.175], [5.256, 10.748, 2.239]], "Zn": [[2.654, 4.684, 8.648], [4.573, 4.444, 4.881], [8.283, 9.213, 4.732], [4.534, 3.808, 10.706], [5.952, 7.667, 2.785], [6.597, 1.455, 4.091], [3.425, 8.799, 0.663], [10.917, 5.922, 8.279], [8.897, 6.633, 2.3], [10.708, 10.844, 1.712], [5.057, 0.174, 7.708]]}}, "run_times": ["melt and quench on the learned potential PET-MAD-S 1.6 (with VASP's single points, to correct its pressure), 6 runs (96 to 103 atoms): 3,936 to 5,872 s each on 4 vCPUs (AMD EPYC, Intel Xeon).", "r²SCAN+rVV10 relaxation in VASP, 6 runs (96 to 103 atoms): 492 to 4,554 s each on 16 vCPUs (AMD EPYC, Intel Xeon).", "r²SCAN response to a field in VASP, 4 runs (101 to 103 atoms): 2,006 to 3,268 s each on 16 vCPUs (AMD EPYC).", "r²SCAN+rVV10 force constants in VASP, 4 runs (101 to 103 atoms): 1,185 to 1,958 s each on 16 vCPUs (AMD EPYC, Intel Xeon).", "r²SCAN+rVV10 elastic constants in VASP, 6 runs (96 to 103 atoms): 1,819 to 4,807 s each on 16 vCPUs (AMD EPYC, Intel Xeon).", "HSE06 levels in VASP, 4 runs (101 to 103 atoms): 179 to 269 s each on 16 vCPUs (AMD EPYC, Intel Xeon).", "r²SCAN response to a field in VASP (again, by damped steps, as the Born charges had missed their sum rule) (101 atoms): 2,426 s on 16 vCPUs (Intel Xeon).", "r²SCAN+U levels in VASP, 4 runs (101 to 103 atoms): 219 to 252 s each on 4 vCPUs (AMD EPYC, Intel Xeon).", "r²SCAN+U optical spectrum in VASP, 4 runs (101 to 103 atoms): 690 to 769 s each on 16 vCPUs (AMD EPYC)."]}